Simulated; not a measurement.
{"formula": "Ra2ScNpO6", "space_group": "Fm-3m", "property": "band gap", "method": {"name": "HSE06, without phonons or spin–orbit coupling", "program": "dft", "known_error": "We have no test on such magnets, and in our tests on four magnetic dioxides of actinides HSE06 missed the measured gap by 0.3 eV on average."}, "notes": ["Whether the gap is direct is judged in the zone of the magnetic cell, which is twice as large as the crystal's primitive cell and folds its bands.", "Spin–orbit coupling, which is left out, splits a partly filled f shell, and may change this gap markedly.", "The remaining notes are on the crystal's structure and ground state.", "Nearly all the compounds of Ra from which the hull is built are copies of like elements' compounds, so a missing competing phase is likelier than usual.", "A partly filled 5f shell has several states in r²SCAN, and a calculation can end in one that is up to 0.1 eV per atom above the lowest, with another gap and another ranking of the magnetic orders.", "The ground state's moments on neptunium are the spins alone, without the orbital moments that spin–orbit coupling brings. The real moments on neptunium, and their order, may be quite different, or they may vanish.", "r²SCAN puts the filled 5f levels of neptunium too high and the empty ones too low, so the real gap may be much wider than r²SCAN's, as it was by 1.5 to 2 eV in our tests of three dioxides.", "r²SCAN can choose the wrong magnetic order, or give one to a crystal that really has none."], "caution": "The crystal's structure or ground state is in some doubt; see the notes after the results.", "structure": {"cell": {"a": 8.572}, "sites": [["Ra", "8c", 0.25, 0.25, 0.25], ["Sc", "4a", 0, 0, 0], ["Np", "4b", 0.5, 0.5, 0.5], ["O", "24e", 0.2491, 0, 0]], "relaxed_in": "r²SCAN", "starting_structure": "a guess, made by putting other elements into another crystal's structure, with its cell estimated from like compounds, by learned potentials and a fit to DFT's volumes"}, "values": {"band_gap_eV": 2.98, "gap_type": "direct", "least_direct_gap_eV": 2.98, "band_gap_with_spin_orbit_eV": null}, "ground_state": {"method": "r²SCAN", "program": "dft", "energy_above_hull_meV_per_atom": 0, "band_gap_eV": 1.03, "band_gap_with_spin_orbit_eV": 0.86, "magnetic_order": "antiferromagnetic"}, "notes_on_the_results": {"notes": ["HSE06 with spin–orbit coupling isn't set up here for magnets. The change that the coupling makes in r²SCAN would leave a gap of 2.81 eV, but what it does to this partly filled shell there needn't hold in HSE06.", "The remaining notes are on the crystal's structure and ground state.", "In its magnetic order, a distortion strains the crystal by up to 0.4%, which is averaged out in the structure that is given."]}, "run_times": {"this_property": ["HSE06 single point with band energies, 2 runs (20 atoms, 16 k-points, bands at 3 k-points, spin-polarised): 4.3 to 8.1 min each on 32 vCPUs (Intel Xeon).", "PBEsol+U single point, 2 runs (20 atoms, 16 k-points, spin-polarised): 23 to 26 s each on 4 vCPUs (Intel Xeon).", "PBEsol+U search for the lowest filling of the orbitals (20 atoms, 16 k-points, spin-polarised, light settings): 4.9 min on 4 vCPUs (Intel Xeon).", "Together these used 7.0 vCPU-hours."]}}